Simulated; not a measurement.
{"formula": "Li5PuO5", "space_group": "C2/m", "property": "orbital make-up of the electronic states", "method": {"name": "r²SCAN+U (U = 1 eV on Pu), with Löwdin's projections of the states", "program": "dft", "known_error": "We haven't tested it with a U on an f shell, and without a U another choice of orbitals often changes a share by 10 to 60% of itself, and typically moves a centre by 0.1 eV, or by 0.3 for an early metal's d and 0.7 for a metal's p."}, "notes": ["The DFT code projects the states on free atoms' orbitals, made orthogonal by Löwdin's method, and our own script averages over energy, so counts and shares are approximate.", "A shell's centre is the mean energy of the middle 80% of its filled states, over all its element's atoms, and its marks are the means around their 10% and 90% points. Its count includes its share of the bonds, so a formally empty shell has one too.", "What a shell has below the lowest energy that is counted, as in the 2s bands of N, O and F, is left out, so its count can be short.", "Energies are from the valence-band top, and states are counted down to −12 eV. A shell may have gaps between its marks, so its centre is a mean and needn't be a level. Weight in a distant band can pull a mark far out, and the centre too.", "The U lowers the filled states of the shell that it acts on and raises the empty ones, so these figures depend on its size.", "In reality the 5f states of Pu are much changed by spin–orbit coupling and by correlation, which are left out, so their figures are only a rough guide.", "The shares of the highest filled and the lowest empty state are means over any states that are degenerate with them. Those within 0.3 eV can differ, since a flatter band nearby can outweigh that state.", "The rest of the states lies in shells that aren't named, such as most elements' outer s, or in no orbital, as between the atoms. Most metals' empty p shells aren't projected on, so their neighbours' counts and shares take in part of that weight.", "The d shell of Pu is wide enough to take in part of the neighbours' states, so its weight in the filled states can be too high.", "The remaining notes are on the crystal's structure and ground state.", "r²SCAN+U can choose the wrong magnetic order, or give one to a crystal that really has none."], "caution": "The crystal's structure or ground state is in some doubt; see the notes after the results.", "values": {"filled_shells": {"Pu 6d": {"electrons_per_atom": 1.7, "centre_eV": -3.6, "lower_mark_eV": -4.1, "upper_mark_eV": -2.4}, "Pu 5f": {"electrons_per_atom": 4.7, "centre_eV": -1.51, "lower_mark_eV": -3.1, "upper_mark_eV": -0.1}, "O 2p": {"electrons_per_atom": 5.0, "centre_eV": -2.4, "lower_mark_eV": -3.8, "upper_mark_eV": -0.9}}, "shares_within_0.3_eV_of_the_valence_band_top_percent": {"Pu 5f": 57, "O 2p": 39, "the rest": 3}, "shares_within_0.3_eV_of_the_conduction_band_bottom_percent": {"Pu 5f": 95, "O 2p": 4, "the rest": 1}, "shares_of_the_highest_filled_state_percent": {"Pu 5f": 51, "O 2p": 46, "the rest": 3}, "shares_of_the_lowest_empty_state_percent": {"Pu 5f": 95, "O 2p": 3, "the rest": 1}}, "structure": {"cell": {"a": 9.925, "b": 4.321, "c": 6.008, "beta": 111.01}, "sites": [["Li", "2a", 0, 0, 0], ["Li", "4i", 0.2859, 0, 0.159], ["Li", "4i", 0.313, 0, 0.6382], ["Pu", "2c", 0, 0, 0.5], ["O", "2d", 0, 0.5, 0.5], ["O", "4i", 0.149, 0, 0.3183], ["O", "4i", 0.1707, 0, 0.824]], "relaxed_in": "r²SCAN+U (U = 1 eV on Pu)", "starting_structure": "a calculated one from the Alexandria database"}, "ground_state": {"method": "r²SCAN+U", "program": "dft", "energy_above_hull_meV_per_atom": 18, "magnetic_order": "antiferromagnetic"}, "notes_on_the_results": {"notes": ["The remaining notes are on the crystal's structure and ground state.", "The ground state's moments on plutonium are the spins alone, without the orbital moments that spin–orbit coupling brings. The real moments on plutonium, and their order, may be quite different, or they may vanish.", "The electrons with a U may settle in several states, and this is the lowest that a search found in this cell."]}, "run_times": {"this_property": ["r²SCAN+U single point with density of states (22 atoms, 100 k-points, 770-point k-mesh for the density of states, spin-polarised): 87 s on 16 vCPUs (Intel Xeon)."]}}